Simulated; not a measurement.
{"formula": "Ni6IrPt", "space_group": "P4/mmm", "property": "relaxed structure and formation energy", "method": {"name": "r²SCAN", "program": "dft", "known_error": "On magnetic metals in our tests, it missed measured formation enthalpies by 0.08 eV per atom and volumes by 2% on average. Its competing phases and elements may have used any of our builds. Put on one zero, their energies agreed within 0.13 meV per atom in nine of ten, but about one magnetic run in fifty ended in another state."}, "notes": ["A learned potential took the relaxation's first steps, and DFT finished it. No distortion of lower symmetry was looked for, except any that an order of spins or orbitals brings, so the crystal may be unstable against one.", "The values with spin–orbit coupling rest on a further run, with no atom moved and the spins started along c. All the others leave it out.", "The hull is built from a list of measured and predicted phases of these elements, in the same method. Most of those were relaxed by a learned potential and then loosely by DFT, which in a few left the potential's cell as it was.", "In our tests the cohesive energies of 22 transition metals missed by 0.4 eV per atom on average, and a compound carries its elements' errors in proportion.", "The states at the Fermi level are averaged over about 0.1 eV.", "A label such as Ni1 counts that element's sites, in the structure's order.", "The formation energy is relative to ferromagnetic fcc Ni, fcc Ir and fcc Pt.", "Our list of phases has no other structure of this formula, so none was compared.", "The magnetic orders were compared without spin–orbit coupling, which is strong on Ir, and can change which is lowest.", "r²SCAN can give a metal moments that are too large, or that the real one lacks, and can choose the wrong order."], "structure": {"cell": {"a": 3.611, "c": 7.222}, "sites": [["Ni", "1a", 0, 0, 0], ["Ni", "1b", 0, 0, 0.5], ["Ni", "4i", 0, 0.5, 0.2465], ["Ir", "1c", 0.5, 0.5, 0], ["Pt", "1d", 0.5, 0.5, 0.5]], "relaxed_in": "r²SCAN", "before_relaxation": {"source": "a calculated one from the Alexandria database", "space_group": "P4/mmm", "cell": {"a": 3.635, "c": 7.275}, "sites": [["Ni", "1a", 0, 0, 0], ["Ni", "1b", 0, 0, 0.5], ["Ni", "4i", 0, 0.5, 0.2456], ["Ir", "1c", 0.5, 0.5, 0], ["Pt", "1d", 0.5, 0.5, 0.5]]}}, "values": {"formation_energy_eV_per_atom": -0.029, "energy_above_hull_meV_per_atom": 21, "cohesive_energy_eV_per_atom": 5.12, "band_gap_eV": 0.0, "states_at_fermi_level_per_eV_per_atom": 1.3, "unenhanced_sommerfeld_coefficient_mJ_per_K2_per_mol_of_atoms": 3.06, "density_g_per_cm3": 13.04, "volume_Å3_per_atom": 11.77, "magnetic_order": "ferromagnetic", "kind_of_order_is_decided_in_this_method": true, "net_moment_μB_per_formula_unit": 6.24, "formation_energy_with_spin_orbit_eV_per_atom": -0.031, "band_gap_with_spin_orbit_eV": 0.0, "states_at_fermi_level_with_spin_orbit_per_eV_per_atom": 1.31, "dimensions_of_bonding": 3, "is_polar": false, "nearest_neighbours_Å": {"Ni–Ir": 2.54, "Ni–Ni": 2.54, "Ni–Pt": 2.55}, "neighbours": {"Ni1": "8 Ni at 2.54 Å and 4 Ir at 2.55 Å [cuboctahedron]", "Ni2": "4 Pt at 2.55 Å and 8 Ni at 2.57 Å [cuboctahedron]", "Ni3": "8 Ni (2 at 2.54, 4 at 2.55 and 2 at 2.57 Å), 2 Ir at 2.54 Å and 2 Pt at 2.57 Å [cuboctahedron]", "Ir": "12 Ni (8 at 2.54 and 4 at 2.55 Å) [cuboctahedron]", "Pt": "12 Ni (4 at 2.55 and 8 at 2.57 Å) [cuboctahedron]"}, "shortest_distances_of_other_pairs_Å": {"Ir–Pt": 3.61, "Ir–Ir": 3.61, "Pt–Pt": 3.61}, "lowest_mixture_of_other_formulas": [{"formula": "Ni3Pt", "space_group": "Pm-3m", "share_of_atoms": 0.5, "formation_energy_eV_per_atom": -0.09, "structure_is_from": "the Materials Project"}, {"formula": "NiIr", "space_group": "I4_1/amd", "share_of_atoms": 0.25, "formation_energy_eV_per_atom": -0.021, "structure_is_from": "Alexandria"}, {"formula": "Ni", "share_of_atoms": 0.25}], "energy_above_that_mixture_meV_per_atom": 21}, "run_times": {"relaxation_and_ground_state": ["The learned potential PET-OMat, first guess at the structure, which DFT may not use (8 atoms): 7 s on 4 vCPUs (AMD EPYC).", "r²SCAN single point, 15 runs (8 atoms): from 8 s (486 k-points, light settings) to 44 s (968 k-points, spin-polarised) on 4 vCPUs (Intel Xeon), summing to 5.2 min.", "r²SCAN relaxation, 2 runs (8 atoms, spin-polarised, 4 steps): 10 s (384 k-points) and 12 s (968 k-points) on 16 vCPUs (AMD EPYC).", "r²SCAN relaxation (8 atoms, 384 k-points, 7 steps): 19 s on 4 vCPUs (Intel Xeon).", "r²SCAN single point with band energies (8 atoms, 968 k-points, bands at 234 k-points, spin-polarised): 11 s on 16 vCPUs (AMD EPYC).", "r²SCAN single point with density of states (8 atoms, 216 k-points, 1,728-point k-mesh for the density of states, spin-polarised): 9 s on 16 vCPUs (AMD EPYC).", "r²SCAN+SOC single point with density of states (8 atoms, 216 k-points, 1,728-point k-mesh for the density of states): 29 s on 16 vCPUs (AMD EPYC).", "Together these used 41 vCPU-minutes."]}}